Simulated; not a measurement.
{"formula": "AgRhS2", "space_group": "R-3m", "property": "effective masses", "method": {"name": "r²SCAN without spin–orbit coupling or phonons, as the bare bands' conductivity masses, averaged over each edge's carriers at 300 K", "program": "The DFT code and BoltzTraP2 26.3.1", "known_error": "We have no test on the edges of a gap that may lie between d levels, whose masses depend strongly on the functional."}, "notes": ["A carrier's mass is the harmonic mean over directions.", "The distance to the next band is the least at one k-point, among the states within 0.1 eV of the edge.", "Coordinates of k are in the reciprocal axes of the conventional cell.", "The remaining notes are on the crystal's structure and ground state.", "r²SCAN puts Cu's and Ag's filled d levels too high, so such a compound's gap is typically 0.6 to 1.1 eV too narrow, and can close."], "caution": "Some of these results are doubtful; see the notes after them.", "structure": {"cell": {"a": 3.534, "c": 21.439}, "sites": [["Ag", "3a", 0, 0, 0], ["Rh", "3b", 0, 0, 0.5], ["S", "6c", 0, 0, 0.1107]], "relaxed_in": "r²SCAN", "starting_structure": "a calculated one from the Open Quantum Materials Database"}, "values": {"electron_mass_mₑ": 0.32, "electron_masses_by_direction_mₑ": {"in the ab plane": 0.34, "along c": 0.28}, "electron_density_of_states_mass_mₑ": 1.1, "effective_density_of_conduction_states_at_300_K_per_cm3": 2.8e+19, "conduction_bottom_at": "near k = (0, 0.3, 0.89)", "distance_to_the_next_conduction_band_eV": 1.91, "hole_mass_mₑ": 1.3, "hole_masses_by_direction_mₑ": {"in the ab plane": 1.7, "along c": 0.9}, "hole_density_of_states_mass_mₑ": 5.7, "effective_density_of_valence_states_at_300_K_per_cm3": 3.4e+20, "valence_top_at": "near k = (0.01, 0.15, 1.33)", "distance_to_the_next_valence_band_eV": 0.02}, "ground_state": {"method": "r²SCAN", "program": "dft", "energy_above_hull_meV_per_atom": 0, "magnetic_order": "none"}, "notes_on_the_results": {"notes": ["HSE06 puts the valence top near k = (0.13, 0, 1.25), so the holes' masses may differ from these.", "The gap of these bands, 0.91 eV, is well under HSE06's with spin–orbit coupling, 1.63, but HSE06 can overstate the gaps of such compounds, so either may be the nearer."]}, "run_times": {"this_property": ["r²SCAN single point with band energies, 7 runs (4 atoms, 196 k-points): from 5 s (bands at 80 k-points) to 13 s (bands at 320 k-points) on 4 vCPUs (AMD EPYC), summing to 59 s.", "BoltzTraP2, band interpolation and Boltzmann transport (4 atoms, 3 bands, 639 irreducible k-points): 51 s on 4 vCPUs (AMD EPYC).", "Together these used 7.3 vCPU-minutes."]}}